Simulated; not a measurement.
{"formula": "YGa2BO6", "space_group": "C2/c", "property": "electric field gradients and quadrupole couplings", "method": {"name": "r²SCAN", "program": "dft", "known_error": "In our tests on 74 crystals, 83 quadrupole couplings of various elements lay typically 10% from the measured ones, and within 25% four times in five, though small ones can be far off."}, "notes": ["The gradients are for atoms at rest. Vzz is the tensor's principal value of largest size. A coupling is the size of eQVzz/h, for the isotope's tabulated quadrupole moment Q (Stone, IAEA, INDC(NDS)-0833, 2021). A site's number counts its element's sites in the structure's order.", "The remaining notes are on the crystal's structure and ground state.", "The gap in r²SCAN is typically 20 to 30% too narrow, by our tests."], "values": {"sites": {"Y": {"Vzz_1e21_V_per_m2": 14.4, "asymmetry": 0.7}, "Ga": {"Vzz_1e21_V_per_m2": 8.63, "asymmetry": 0.53, "Vzz_axis": "at 59° to its shortest bond (to O)", "isotope": "69Ga", "quadrupole_coupling_size_MHz": 35.7, "highest_NQR_line_MHz": 18.7}, "B": {"Vzz_1e21_V_per_m2": -0.34, "asymmetry": 0.2, "isotope": "11B", "quadrupole_coupling_size_MHz": 0.334, "highest_NQR_line_MHz": 0.168}, "O1": {"Vzz_1e21_V_per_m2": 8.95, "asymmetry": 0.34, "isotope": "17O", "quadrupole_coupling_size_MHz": 5.54, "highest_NQR_line_MHz": 1.63}, "O2": {"Vzz_1e21_V_per_m2": 7.77, "asymmetry": 0.1, "isotope": "17O", "quadrupole_coupling_size_MHz": 4.81, "highest_NQR_line_MHz": 1.44}, "O3": {"Vzz_1e21_V_per_m2": -7.77, "asymmetry": 0.71, "isotope": "17O", "quadrupole_coupling_size_MHz": 4.81, "highest_NQR_line_MHz": 1.33}}}, "structure": {"cell": {"a": 10.333, "b": 8.498, "c": 5.88, "beta": 117.74}, "sites": [["Y", "4e", 0, 0.1737, 0.25], ["Ga", "8f", 0.1984, 0.433, 0.1473], ["B", "4e", 0, 0.8221, 0.25], ["O", "8f", 0.0859, 0.2636, 0.9843], ["O", "8f", 0.0994, 0.0755, 0.6931], ["O", "8f", 0.1631, 0.4021, 0.4277]], "relaxed_in": "r²SCAN", "starting_structure": "a calculated one from the Alexandria database"}, "ground_state": {"method": "r²SCAN", "program": "dft", "energy_above_hull_meV_per_atom": 83, "magnetic_order": "none"}, "notes_on_the_results": {"notes": ["By Löwdin's projections, Ga's p orbital along the axis of Vzz holds 0.38 electrons, and the two across it 0.44 each on average. These counts move charge from anions to cations, so they compare only between sites with like neighbours, and to about 0.03 electron. In our tests an imbalance of under 0.2 electron followed the gradient poorly."]}, "run_times": {"this_property": ["r²SCAN single point with electric field gradients (20 atoms, 180 k-points): 7 s on 16 vCPUs (AMD EPYC).", "r²SCAN single point (20 atoms, 180 k-points): 11 s on 16 vCPUs (AMD EPYC).", "Together these used 4.8 vCPU-minutes."]}}